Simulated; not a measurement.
{"material": "amorphous Si₁₇Te₆₇Se₁₆", "family": "selector and phase-change alloys", "design": {"base": "Te", "second": "Se", "second_percent": 16, "third": "Si", "third_percent": 17, "fourth": null, "fourth_percent": 0}, "nominal_atomic_percent": {"Se": 16.0, "Si": 17.0, "Te": 67.0}, "method": "One cell of this glass, which learned potentials quenched from the melt and DFT then relaxed. One cell's values scatter about the glass's. The melts were cooled under a load, which was chosen to bring six trial glasses near their measured densities. So fast a quench leaves more disorder than a real glass has, and the composition may really crystallise or unmix. VASP then calculated the cells in r²SCAN+rVV10 at one k-point, without spin. A cell counts as relaxed if no force is over 0.15 eV/Å. A learned potential proposes how the ions follow a strain or a field, and directions in which it slides are pinned. That can leave one cell's modulus a fifth too high. The moduli are Voigt's averages, an upper bound. Neighbours are counted within 0.4 Å of the sum of their covalent radii but not across four-membered rings, and their means are over the atoms. The mean bond length averages each kind of bond's median. The formation energy is from the elements' crystals and molecules, whose runs had their own cutoff and k-meshes, with no correction. The electrons' responses are plain r²SCAN's. The spectrum is of independent electrons on a finer mesh, with the empty bands raised by HSE06's shift. Tauc's line is fitted where α is 100,000 to 400,000 per cm. The index is at 1550 nm, from that spectrum alone. The index leaves out the defects' absorption, below the Tauc gap or under 0.25 eV in r²SCAN. A nearly gapless cell's index can be a fifth from the others'.", "check_against_measurements": {"summary": "Against measurements on chalcogenide films and glasses, this method's mean error, and its root-mean-square error in a change, were: density 3% low and 4% (32 cases, and 1 with no value); Young's modulus 14% low and 20% (32 cases); index 7% high and 11% (18 cases); dielectric constant κ 4% high and 24% (8 cases, and 2 with no value); Tauc gap 22% low and 29% (27 cases). Over amorphous materials of all sorts, they were 1% high and 2% for 50 bond lengths, and 1% high and 13% for 53 coordination numbers. Between like materials the Tauc gap did no better than predicting no change. There were too few cases to judge dielectric constant κ. No formation energy or thermal conductivity was compared.", "properties": {"density": {"bar": "met", "least_change_taken_as_resolved": "10%"}, "Young's modulus": {"bar": "missed, with an error in a change of 20%, against a bar of 13% and 44% for predicting no change", "least_change_taken_as_resolved": "22%"}, "refractive index": {"bar": "missed, with an error in a change of 11%, against a bar of 3.5% and 22% for predicting no change", "least_change_taken_as_resolved": "13%"}, "mean bond length": {"bar": "missed, with an error in a change of 2.7% among films, against a bar of 2% and 22% for predicting no change", "least_change_taken_as_resolved": "4%"}, "mean coordination number": {"bar": "missed, with an error in a change of 13% (15% among films), against a bar of 10% and 69% for predicting no change", "least_change_taken_as_resolved": "17%"}}, "failed": {"Tauc gap, between like materials": "an error in a change of 29%, against a bar of 9% and 24% for predicting no change"}}, "atoms_in_the_cell": {"Se": 16, "Si": 17, "Te": 67}, "density_g_per_cm3": 4.856, "youngs_modulus_gpa": 16.487, "mean_coordination": 2.42, "mean_bond_length_angstrom": 2.596, "formation_energy_ev_per_atom": -0.019, "refractive_index": 3.871, "tauc_gap_ev": 0.822, "bulk_modulus_gpa": 14.318, "shear_modulus_gpa": 6.302, "hse06_gap_between_levels_at_gamma_ev": 0.387, "failures": ["It gave no response to a field. Its gap in r²SCAN is under 0.25 eV, which is too narrow for a finite field."], "structure_from_the_learned_potential": {"cubic_cell_side_angstrom": 15.101, "positions_angstrom": {"Se": [[14.62, 7.345, 1.072], [0.317, 10.813, 10.942], [5.973, 13.215, 0.528], [5.55, 6.344, 13.571], [15.095, 10.177, 13.981], [2.39, 12.881, 14.229], [6.943, 0.481, 2.811], [13.686, 14.0, 12.367], [0.593, 10.965, 2.167], [3.467, 13.728, 2.968], [0.442, 9.979, 7.247], [11.184, 1.464, 12.819], [2.842, 12.066, 8.695], [7.708, 0.677, 14.104], [3.207, 10.948, 5.074], [12.366, 5.142, 3.225]], "Si": [[14.313, 9.609, 0.928], [3.516, 5.858, 12.61], [0.618, 11.594, 8.855], [13.86, 6.775, 3.161], [2.713, 10.29, 7.211], [5.22, 10.267, 13.816], [1.744, 10.919, 0.146], [9.445, 2.173, 14.121], [12.746, 12.898, 10.563], [15.026, 4.729, 13.339], [8.499, 0.323, 1.129], [6.334, 4.206, 13.83], [11.749, 14.418, 13.532], [5.482, 10.66, 5.281], [4.991, 14.913, 1.715], [4.647, 12.56, 13.852], [1.658, 0.015, 3.223]], "Te": [[8.348, 5.877, 2.759], [8.003, 0.916, 7.771], [2.553, 7.631, 3.811], [5.061, 5.036, 5.16], [0.79, 0.782, 0.972], [4.203, 8.342, 7.909], [3.966, 1.114, 8.513], [9.066, 8.533, 13.324], [0.721, 6.685, 9.727], [4.187, 5.73, 2.575], [5.204, 9.535, 11.401], [5.157, 2.525, 12.371], [9.68, 13.146, 1.271], [11.666, 6.07, 11.943], [2.477, 1.952, 4.791], [13.37, 1.77, 6.59], [3.869, 1.93, 0.893], [10.37, 13.666, 10.343], [14.123, 13.541, 8.516], [13.583, 8.683, 4.759], [5.238, 13.698, 11.728], [0.56, 6.016, 4.788], [14.553, 3.137, 2.105], [2.612, 5.853, 7.891], [10.068, 2.246, 1.467], [12.294, 14.057, 0.896], [1.788, 0.088, 6.747], [8.803, 4.456, 13.266], [7.842, 4.583, 5.375], [2.131, 4.893, 14.523], [9.28, 10.042, 7.399], [3.632, 9.288, 0.432], [10.268, 7.468, 3.856], [12.05, 1.823, 9.11], [7.337, 9.79, 0.041], [8.812, 7.092, 6.667], [6.241, 3.503, 1.162], [2.508, 7.994, 11.877], [11.963, 10.989, 4.316], [12.831, 10.365, 10.731], [7.172, 11.611, 11.097], [6.252, 8.76, 3.846], [9.486, 9.599, 10.156], [11.845, 10.219, 0.9], [6.719, 12.633, 4.372], [11.312, 2.155, 4.919], [9.93, 12.781, 12.969], [13.816, 5.193, 8.305], [11.921, 11.093, 7.093], [11.618, 6.513, 9.189], [9.7, 3.055, 8.661], [6.483, 4.222, 8.086], [6.057, 10.644, 7.711], [13.222, 3.882, 14.934], [5.453, 14.088, 6.478], [3.963, 4.345, 10.635], [14.997, 14.099, 4.577], [2.314, 0.315, 10.599], [8.815, 9.96, 3.901], [14.443, 2.663, 12.059], [9.809, 14.035, 7.103], [0.62, 2.333, 9.657], [5.353, 1.621, 5.567], [10.813, 7.72, 0.183], [14.205, 7.022, 12.495], [7.443, 6.584, 9.146], [10.417, 14.673, 4.476]]}}, "structure_relaxed_by_dft": {"cubic_cell_side_angstrom": 15.21, "positions_angstrom": {"Se": [[14.949, 7.552, 1.114], [0.236, 10.913, 10.973], [6.084, 13.321, 0.515], [5.622, 6.451, 13.583], [15.09, 10.37, 14.044], [2.424, 12.995, 14.349], [7.051, 0.535, 2.797], [13.658, 14.157, 12.216], [0.512, 11.158, 2.124], [3.666, 13.764, 3.063], [0.442, 9.973, 7.284], [11.261, 1.627, 12.783], [2.714, 12.245, 8.682], [7.786, 0.794, 14.17], [3.196, 10.878, 5.102], [11.953, 5.74, 2.559]], "Si": [[14.367, 9.752, 0.895], [3.539, 5.893, 12.774], [0.507, 11.632, 8.862], [13.779, 6.925, 2.97], [2.698, 10.403, 7.283], [5.185, 10.316, 13.979], [1.662, 11.049, 0.106], [9.525, 2.299, 14.121], [12.651, 12.926, 10.533], [0.158, 4.631, 13.552], [8.58, 0.421, 1.087], [6.367, 4.304, 13.886], [11.763, 14.661, 13.437], [5.479, 10.783, 5.45], [5.111, 14.999, 1.741], [4.685, 12.63, 14.022], [1.784, 15.042, 3.301]], "Te": [[8.285, 6.09, 2.741], [8.201, 1.085, 7.455], [2.21, 7.293, 4.177], [5.012, 5.147, 5.43], [0.975, 0.543, 0.997], [4.236, 8.536, 8.084], [4.017, 1.045, 8.583], [9.047, 8.807, 13.492], [0.627, 7.003, 9.705], [4.057, 5.776, 2.757], [5.163, 9.644, 11.54], [5.174, 2.605, 12.416], [9.822, 13.375, 1.236], [11.883, 5.93, 12.374], [2.458, 1.827, 4.898], [13.808, 2.032, 6.722], [3.937, 1.869, 0.884], [10.283, 13.701, 10.269], [13.977, 13.429, 8.378], [13.549, 8.584, 4.866], [5.265, 13.75, 11.851], [0.073, 5.561, 4.51], [0.164, 3.038, 2.079], [2.406, 6.326, 7.697], [10.115, 2.387, 1.373], [12.381, 14.264, 0.669], [1.84, 15.109, 6.82], [8.842, 4.576, 13.258], [7.713, 4.564, 4.996], [2.334, 4.922, 14.77], [9.311, 9.61, 7.523], [3.495, 9.341, 0.384], [10.296, 7.626, 4.043], [12.238, 1.765, 9.133], [7.216, 9.746, 0.176], [9.38, 6.759, 6.844], [6.178, 3.637, 1.117], [2.39, 7.984, 12.034], [12.107, 11.041, 4.569], [12.843, 10.391, 10.802], [7.132, 11.635, 11.281], [6.342, 8.761, 4.239], [9.603, 9.462, 10.325], [11.879, 10.147, 1.15], [6.741, 12.7, 4.44], [11.92, 2.841, 4.997], [9.948, 12.988, 12.95], [14.04, 4.974, 8.85], [11.796, 11.014, 7.323], [11.876, 6.444, 9.645], [9.967, 3.051, 8.567], [6.408, 4.156, 8.044], [6.022, 11.004, 7.891], [13.663, 3.845, 0.088], [5.51, 14.163, 6.599], [3.896, 4.416, 10.78], [0.017, 14.01, 4.647], [2.427, 0.123, 10.701], [8.793, 10.1, 4.164], [14.776, 2.51, 12.377], [10.001, 14.453, 6.475], [0.676, 2.169, 9.874], [5.32, 1.502, 5.548], [10.689, 7.76, 0.251], [14.492, 6.891, 12.67], [7.561, 6.423, 9.068], [10.931, 0.377, 4.153]]}}, "run_times": ["melt and quench on a learned NEP in LAMMPS, and an anneal on PET-MAD-S 1.6, 6 runs (100 atoms): 1,160 to 1,190 s each on 4 vCPUs (AMD EPYC).", "r²SCAN+rVV10 relaxation in VASP, 6 runs (100 atoms): 835 to 2,710 s each on 16 vCPUs (AMD EPYC, Intel Xeon).", "r²SCAN response to a field in VASP, with no result, 3 runs: 162 to 14,499 s each on 16 vCPUs (AMD EPYC).", "r²SCAN+rVV10 elastic constants in VASP, 6 runs (100 atoms): 964 to 1,635 s each on 16 vCPUs (AMD EPYC, Intel Xeon).", "HSE06 levels in VASP, 4 runs (100 atoms): 161 to 298 s each on 16 vCPUs (AMD EPYC, Intel Xeon).", "r²SCAN optical spectrum in VASP, 4 runs (100 atoms): 694 to 1,515 s each on 16 vCPUs (AMD EPYC, Intel Xeon).", "r²SCAN response to a field in VASP (100 atoms): 3,883 s on 16 vCPUs (AMD EPYC).", "r²SCAN+rVV10 force constants in VASP (100 atoms): 752 s on 16 vCPUs (AMD EPYC)."]}